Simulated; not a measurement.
{"formula": "TlMn2Cl5", "space_group": "Cmcm", "property": "band gap", "method": {"name": "HSE06, without phonons or spin–orbit coupling, but for the values that name the coupling", "program": "dft", "known_error": "In our tests on 44 magnetic insulators of 3d metals, HSE06 missed the measured gap, mostly an edge of absorption, by 0.7 eV on average, and was usually too wide."}, "notes": ["Whether the gap is direct is judged in the zone of the magnetic cell, which is twice as large as the crystal's primitive cell and folds its bands.", "Excitations within a partly filled d shell can absorb light far below this gap.", "That is with the moments along c, and is only an estimate, since a magnet's band edges may be other states in the two methods.", "The remaining notes are on the crystal's structure and ground state.", "r²SCAN+U+rVV10 can choose the wrong magnetic order, or give one to a crystal that really has none."], "values": {"band_gap_eV": 4.9, "gap_type": "indirect", "least_direct_gap_eV": 5.0, "band_gap_with_spin_orbit_eV": 4.84, "sizes_of_the_largest_moments_within_atomic_spheres_μB": {"Mn": 4.46}}, "structure": {"cell": {"a": 5.232, "b": 11.632, "c": 12.709}, "sites": [["Tl", "4c", 0, 0.0124, 0.25], ["Mn", "8f", 0, 0.3525, 0.0594], ["Cl", "4c", 0, 0.2838, 0.25], ["Cl", "8f", 0, 0.1609, 0.5348], ["Cl", "8f", 0, 0.4456, 0.6193]], "relaxed_in": "r²SCAN+U+rVV10 (U = 1.7 eV on Mn)", "starting_structure": "a calculated one from the Alexandria database"}, "ground_state": {"method": "r²SCAN+U+rVV10", "program": "dft", "energy_above_hull_meV_per_atom": 36, "band_gap_eV": 4.17, "band_gap_with_spin_orbit_eV": 4.11, "magnetic_order": "antiferromagnetic"}, "notes_on_the_results": {"notes": ["The gap with spin–orbit coupling is HSE06's, less the 0.06 eV that the coupling takes from the gap in r²SCAN+U+rVV10 on this structure."]}, "run_times": {"this_property": ["HSE06 single point with band energies (32 atoms, 6 k-points, bands at 9 k-points, spin-polarised): 2.5 min on 16 vCPUs (Intel Xeon)."]}}